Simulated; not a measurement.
{"material": "amorphous HfAl₂O₅", "defect": "Ga in place of Al", "method": "These results are calculated by density functional theory, in the hybrid HSE06 unless a key names another functional. The film is modelled by 6 periodic cells, with no surface, which were chosen from 8 for a low energy and a wide gap. First the learned potential PET-MAD-S 1.6 quenched them from the melt at about 70 K/ps, with springs to keep hot anions from pairing. r²SCAN then aged each by keeping whichever of over 100 local disturbances lowered it, and r²SCAN+rVV10 relaxed it to zero stress. Plain r²SCAN then relaxed its atoms once more. Each site is a random Al atom of a cell. The film only relaxes about the defect, and isn't melted or annealed with it, so an impurity that was there during growth may be bonded otherwise. Our plane-wave PAW DFT code relaxed each charge at fixed volume and spin, first in r²SCAN (500 eV) from distorted starts and from the neighbouring charges' structures, and then in HSE06 (450 eV) from the best of those, at the k-point (¼, ¼, ¼), with Γ too for the band edges. Spin–orbit coupling and zero-point motion are left out. Charged cells have Kumagai and Oba's correction, and vertical levels that of Gake et al., both in our own code, with the film's dielectric constants from perturbation theory in r²SCAN, at Γ in one to three of its cells.", "known_error": "In our tests, mostly on vacancies, H and main-group guests in oxides and nitrides, a site's thermodynamic level in HSE06 moved by 0.05 eV in VASP at the same structures (root mean square), by 0.2 in a cell four times as large, and by 0.2 with 60% more starts, which moved a mean of six sites by 0.1. Most hardly moved, and a few by 1 eV or more. Those starts moved HSE06's vertical levels by 0.4 eV, and formation energies in both HSE06 and r²SCAN by 0.2, apart from two sites in Si₃N₄. Where we compared them, HSE06's gaps of such cells lay from about 1.5 eV under measured ones (SiO₂ and AlN) to about 1 over (Nb₂O₅), so whether a level near an edge is in a real film's gap isn't settled.", "check_against_measurements": "In HSE06, eleven vertical levels in amorphous oxides were 0.9 eV from measured absorption, photoemission and detrapping energies (root mean square), which misses our bar of 0.6, though an absorption also has the attraction that these leave out. The error in a change was 1.2 eV, against 2.1 for predicting none. HSE06's thermodynamic levels in two silicate glasses failed against redox potentials in melts: under 80% of pairs were in order, and changes were worse than predicting none. A melt compensates each charge and these cells don't, and the errors follow the defect's charge, by about 1 eV for each unit.", "definitions": "A level is the Fermi level at which two relaxed charges are equal in energy, whatever barrier lies between them. A vertical level keeps the atoms of its first charge, and has no attraction between electron and hole. Each method's edges are its own highest filled and lowest empty levels of the same cell with nothing added. They can be tail states, and they and the film's own traps can lie on the miscoordinated atoms that a fast quench leaves. U is the level at which a charge gains an electron less that at which it loses one. It is given only at sites where every carrier is on or beside the defect, and the spin on the Ga changes in both steps with no bond between anions made or broken, so its mean needn't be the difference of the mean levels. A carrier counts as spread if under about half of it lies in a sphere of 15 atoms' volume. So small a cell can't hold a shallow, hydrogen-like state. A state with no unpaired electron is spin-restricted. Each method has its own state of each charge, which is the lowest that it found, except that one with a spread carrier has to be 0.7 eV lower to count, and one with a carrier trapped elsewhere 0.5 eV. Charges that weren't tried can be lower, as the film itself can trap further carriers. A bond is any contact within 0.45 Å of the covalent radii's sum that no third atom bridges at over 80°. Formation energies have the Fermi level at the method's own valence edge, and exchange atoms with α-Ga and fcc Al. They leave out what the glass itself gained, where undoing the defect shows a gain. If the Ga held all the change, its formal valence would be the charge plus 3. An atom's spin or share is that in its Voronoi cell.", "charges_tried": ["+1", "0", "−1", "−2"], "site": "6 of 6", "place_angstrom": [5.03, 7.85, 1.93], "bonds_of_the_Al_that_was_there_in_r2scan": "O at 1.74, O at 1.77, O at 1.79, O at 1.80 Å", "the_host_cells_atoms_by_number_of_bonds_in_r2scan": {"Al": {"4": 12, "5": 16}, "Hf": {"5": 1, "6": 6, "7": 6, "8": 1}, "O": {"2": 1, "3": 59, "4": 10}}, "structure_before_relaxing_made_from_the_r2scan_host": {"lattice_angstrom": [[10.791, 0.1, -0.042], [0.098, 10.955, 0.252], [-0.041, 0.252, 10.757]], "positions_angstrom": {"Al1": [6.26, 1.24, 0.0], "Al2": [2.2, 8.17, 2.0], "Al3": [8.25, 2.68, 8.55], "Al4": [1.73, 4.39, 8.65], "Al5": [6.22, 3.87, 6.17], "Al6": [8.32, 8.06, 10.44], "Al7": [5.21, 2.36, 2.54], "Al8": [2.79, 6.66, 9.93], "Al9": [5.79, 10.55, 2.61], "Al10": [7.37, 8.32, 4.0], "Al11": [9.44, 3.88, 0.47], "Al12": [7.8, 1.38, 5.52], "Al13": [8.97, 5.98, 2.09], "Al14": [10.79, 7.15, 8.44], "Al15": [3.87, 10.4, 11.01], "Al16": [1.21, 5.73, 1.28], "Al17": [8.58, 11.52, 2.58], "Al18": [5.78, 8.23, 9.68], "Al19": [8.44, 5.61, 4.8], "Al20": [10.71, 4.69, 6.47], "Al21": [3.26, 4.06, 3.18], "Al22": [4.01, 8.1, 4.74], "Al23": [6.09, 8.08, 6.47], "Al24": [4.8, 5.66, 8.22], "Al25": [1.66, 9.48, 9.8], "Al26": [0.92, 7.46, 5.62], "Al27": [5.47, 5.59, 3.84], "Hf28": [10.23, 8.89, 2.64], "Hf29": [9.37, 9.44, 5.95], "Hf30": [7.17, 10.64, 8.34], "Hf31": [10.33, 0.57, 7.71], "Hf32": [10.05, 2.88, 3.55], "Hf33": [2.32, 0.38, 2.7], "Hf34": [3.43, 1.25, 8.37], "Hf35": [2.83, 5.14, 5.9], "Hf36": [5.97, 4.76, 0.58], "Hf37": [10.67, 1.09, 0.13], "Hf38": [4.91, 0.54, 5.57], "Hf39": [1.71, 1.91, 5.59], "Hf40": [2.41, 3.09, 0.57], "Hf41": [7.77, 5.65, 8.47], "O42": [0.86, 5.72, 5.5], "O43": [2.72, 6.77, 0.94], "O44": [7.21, 1.45, 9.35], "O45": [5.57, 7.2, 4.8], "O46": [9.09, 5.53, 6.43], "O47": [10.81, 8.14, 6.98], "O48": [5.6, 0.9, 3.52], "O49": [2.68, 7.49, 5.71], "O50": [5.9, 4.79, 9.34], "O51": [7.29, 10.73, 6.12], "O52": [8.58, 4.13, 9.64], "O53": [1.34, 9.62, 2.91], "O54": [8.56, 1.6, 7.09], "O55": [5.67, 6.25, 2.12], "O56": [6.11, 2.66, 1.03], "O57": [10.48, 11.08, 5.95], "O58": [9.45, 4.78, 3.56], "O59": [13.15, 9.38, 0.61], "O60": [-0.23, 8.3, 4.61], "O61": [5.24, 0.49, 7.6], "O62": [3.12, 10.33, 9.27], "O63": [6.23, 6.52, 7.42], "O64": [3.43, 2.3, 2.33], "O65": [1.74, 5.21, 10.32], "O66": [4.63, 0.95, 10.21], "O67": [6.18, 8.89, 2.85], "O68": [10.48, 3.11, 5.49], "O69": [4.88, 9.38, 5.66], "O70": [2.99, 0.43, 4.6], "O71": [7.94, 4.74, 1.31], "O72": [0.72, 7.22, 2.28], "O73": [6.04, 8.93, 8.05], "O74": [3.65, 8.19, 3.02], "O75": [0.9, 1.64, 3.52], "O76": [6.84, 4.92, 4.86], "O77": [8.54, 1.55, 3.9], "O78": [2.66, 2.94, 9.29], "O79": [6.27, 2.23, 5.59], "O80": [9.27, 2.2, 1.54], "O81": [0.21, 5.32, 8.19], "O82": [8.55, 9.76, 3.69], "O83": [9.18, 7.19, 9.13], "O84": [7.08, 11.22, 1.61], "O85": [5.12, 3.91, 3.25], "O86": [10.29, 5.37, 1.04], "O87": [3.62, 1.88, 6.47], "O88": [7.38, 3.86, 7.48], "O89": [9.89, 10.69, 1.68], "O90": [5.02, 8.71, 0.38], "O91": [1.57, 3.71, 6.96], "O92": [3.66, 5.63, 4.08], "O93": [1.4, 7.78, 9.37], "O94": [8.26, 6.88, 3.54], "O95": [2.59, 3.49, 4.71], "O96": [9.1, 9.95, 7.92], "O97": [0.3, 10.55, 9.79], "O98": [7.71, 8.2, 5.74], "O99": [4.42, 7.06, 9.39], "O100": [9.05, 7.74, 1.29], "O101": [0.27, 3.23, 10.95], "O102": [1.8, 1.01, 0.75], "O103": [1.81, 4.34, 2.19], "O104": [6.94, 6.92, 10.24], "O105": [2.96, 5.63, 8.12], "O106": [7.37, 9.47, 10.03], "O107": [9.83, 1.94, 9.12], "O108": [1.49, 0.99, 7.46], "O109": [4.17, 10.64, 2.01], "O110": [4.07, 4.28, 0.65], "O111": [4.7, 4.6, 6.67], "Ga112": [5.03, 7.85, 1.93]}}, "gap_in_hse06_ev": 5.51, "gap_in_r2scan_ev": 4.44, "levels": [{"charges": "+1/0", "above_valence_edge_in_hse06_ev": 0.93, "below_conduction_edge_in_hse06_ev": 4.58, "above_valence_edge_in_r2scan_ev": 0.19, "notes_on_hse06": ["Here a carrier lies mainly on the film's atoms beyond the defect's first neighbours at charge +1, in a trap that the film has anyway or that the defect made."]}, {"charges": "0/−1", "above_valence_edge_in_hse06_ev": 5.36, "below_conduction_edge_in_hse06_ev": 0.15, "above_valence_edge_in_r2scan_ev": 4.46}, {"charges": "−1/−2", "above_valence_edge_in_hse06_ev": 3.86, "below_conduction_edge_in_hse06_ev": 1.64, "above_valence_edge_in_r2scan_ev": 3.06}, {"charges": "0/−2", "above_valence_edge_in_hse06_ev": 4.61, "below_conduction_edge_in_hse06_ev": 0.9, "above_valence_edge_in_r2scan_ev": 3.76}], "vertical_levels": [{"from_charge": "−1", "to_charge": "0", "above_valence_edge_in_hse06_ev": 3.27, "below_conduction_edge_in_hse06_ev": 2.24}, {"from_charge": "−1", "to_charge": "−2", "above_valence_edge_in_hse06_ev": 6.05, "below_conduction_edge_in_hse06_ev": -0.54, "notes_on_hse06": ["Here it lies within the conduction band."]}, {"from_charge": "−2", "to_charge": "−1", "above_valence_edge_in_hse06_ev": 1.98, "below_conduction_edge_in_hse06_ev": 3.53}], "u_by_charge_in_hse06_ev": {"−1": -1.49}, "states_in_hse06": [{"charge": "+1", "unpaired_electrons": 1, "carriers": "some trapped elsewhere in the film", "lowest_of_the_charges_tried_at_fermi_levels": "below 0.93 eV", "formation_energy_in_r2scan_ev": 2.76, "correction_included_in_hse06_ev": 0.19, "bonds_of_the_added_Ga": "O at 1.81, O at 1.84, O at 1.86, O at 1.90 Å", "atoms_with_most_spin": [{"atom": "O110", "spin": 0.83, "from_the_added_atom_angstrom": 3.9, "bonds": "Hf at 2.13, Hf at 2.19 Å"}, {"atom": "O56", "spin": 0.12, "from_the_added_atom_angstrom": 5.2, "bonds": "Al at 1.77, Al at 1.80, Hf at 2.18 Å"}], "unpaired_electrons_tried_in_either_method": [1], "starts": {"HSE06": 3, "r²SCAN": 8}, "largest_force_ev_per_angstrom": 0.036, "relaxed_positions_of_atoms_that_moved_over_0.15_angstrom": {"Hf36": [6.16, 4.87, 0.51], "O56": [5.96, 2.75, 0.98]}}, {"charge": "0", "unpaired_electrons": 0, "lowest_of_the_charges_tried_at_fermi_levels": "above 0.93 eV and below 4.61 eV", "formation_energy_in_r2scan_ev": 2.95, "bonds_of_the_added_Ga": "O at 1.80, O at 1.84, O at 1.86, O at 1.91 Å", "unpaired_electrons_tried_in_either_method": [0], "starts": {"HSE06": 1, "r²SCAN": 9}, "largest_force_ev_per_angstrom": 0.03}, {"charge": "−1", "unpaired_electrons": 1, "carriers": "on or beside the defect", "formation_energy_in_r2scan_ev": 7.41, "correction_included_in_hse06_ev": 0.07, "bonds_of_the_added_Ga": "O at 1.92, O at 1.96, O at 2.01, O at 2.04 Å", "atoms_with_most_spin": [{"atom": "Ga112", "spin": 0.4}, {"atom": "O55", "spin": 0.14, "from_the_added_atom_angstrom": 1.9, "bonds": "Al at 1.77, Ga at 1.92, Hf at 2.12 Å"}, {"atom": "O90", "spin": 0.11, "from_the_added_atom_angstrom": 2.0, "bonds": "Al at 1.76, Al at 1.77, Ga at 2.04 Å"}], "other_minima": [{"uncorrected_energy_over_this_in_hse06_ev": -0.45, "unpaired_electrons": 1, "carriers": "some trapped elsewhere in the film"}], "unpaired_electrons_tried_in_either_method": [1], "starts": {"HSE06": 2, "r²SCAN": 13}, "largest_force_ev_per_angstrom": 0.013, "relaxed_positions_of_atoms_that_moved_over_0.15_angstrom": {"Al27": [5.47, 5.5, 4.02], "Hf36": [5.95, 4.8, 0.72], "O45": [5.45, 7.09, 4.99], "O50": [5.79, 4.84, 9.46], "O55": [5.99, 6.07, 2.42], "O85": [5.11, 3.76, 3.53], "O90": [5.13, 8.94, 0.24], "O94": [8.41, 6.91, 3.58], "O106": [7.51, 9.52, 10.01], "O110": [4.02, 4.34, 1.13], "Ga112": [5.03, 7.6, 1.77]}}, {"charge": "−2", "unpaired_electrons": 0, "carriers": "on or beside the defect", "lowest_of_the_charges_tried_at_fermi_levels": "above 4.61 eV", "formation_energy_in_r2scan_ev": 10.47, "correction_included_in_hse06_ev": 0.31, "bonds_of_the_added_Ga": "O at 1.89, O at 1.98, O at 1.98, Al at 2.40 Å", "unpaired_electrons_tried_in_either_method": [0, 2], "starts": {"HSE06": 1, "r²SCAN": 22}, "largest_force_ev_per_angstrom": 0.025, "relaxed_positions_of_atoms_that_moved_over_0.15_angstrom": {"Al2": [2.54, 8.03, 2.08], "Al10": [7.5, 8.36, 3.93], "Al11": [9.57, 3.98, 0.34], "Al17": [8.53, 11.36, 2.54], "Al22": [3.83, 8.3, 4.75], "Al25": [1.71, 9.4, 9.94], "Hf28": [10.25, 8.92, 2.49], "Hf33": [2.31, 0.23, 2.76], "Hf37": [10.68, 0.85, 0.35], "O45": [5.33, 7.21, 4.86], "O52": [8.73, 4.15, 9.52], "O53": [0.63, 10.41, 2.51], "O55": [5.87, 6.15, 2.15], "O59": [13.18, 9.36, 0.77], "O60": [-0.17, 8.42, 4.53], "O71": [8.04, 4.64, 1.17], "O72": [0.86, 7.33, 2.27], "O74": [2.67, 9.08, 3.63], "O80": [9.36, 1.87, 1.73], "O89": [9.37, 10.39, 1.26], "O90": [5.11, 8.8, 0.28], "O101": [0.21, 3.12, 11.12], "O107": [9.76, 1.76, 9.31]}}]}